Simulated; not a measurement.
{"formula": "Ca2Pd12As7", "space_group": "P-3", "property": "relaxed structure and formation energy", "method": {"name": "r²SCAN", "program": "dft", "known_error": "On compounds other than oxides and halides in our tests, it missed measured formation enthalpies by 0.06 eV per atom and volumes by 1.6% on average. Its competing phases and elements may have used any of our builds. Put on one zero, their energies agreed within 0.13 meV per atom in nine of ten, but about one magnetic run in fifty ended in another state."}, "notes": ["A learned potential took the relaxation's first steps, and DFT finished it. No distortion of lower symmetry was looked for, except any that an order of spins or orbitals brings, so the crystal may be unstable against one.", "The hull is built from a list of measured and predicted phases of these elements, in the same method. Most of those were relaxed by a learned potential and then loosely by DFT, which in a few left the potential's cell as it was.", "In our tests the cohesive energies of 22 transition metals missed by 0.4 eV per atom on average, and a compound carries its elements' errors in proportion.", "The states at the Fermi level are averaged over about 0.1 eV.", "A label such as Pd1 counts that element's sites, in the structure's order.", "The formation energy is relative to fcc Ca, fcc Pd (ferromagnetic in r²SCAN, unlike the real metal; the moments lower that metal by about 10 meV per Pd atom) and black As (not its usual form)."], "values": {"formation_energy_eV_per_atom": -0.603, "energy_above_hull_meV_per_atom": 0, "cohesive_energy_eV_per_atom": 4.1, "band_gap_eV": 0.0, "states_at_fermi_level_per_eV_per_atom": 0.55, "unenhanced_sommerfeld_coefficient_mJ_per_K2_per_mol_of_atoms": 1.3, "density_g_per_cm3": 8.75, "volume_Å3_per_atom": 17.01, "magnetic_order": "none", "dimensions_of_bonding": 3, "is_polar": false, "nearest_neighbours_Å": {"Pd–As": 2.47, "Ca–As": 3.14}, "neighbours": {"Ca": "6 As (3 at 3.14 and 3 at 3.15 Å) [CaAs₆ trigonal prism]", "Pd1": "4 As at 2.47 to 2.63 Å and 5 Pd at 2.88 to 3.03 Å [PdAs₄ tetrahedron, angles 103 to 113°]", "Pd2": "4 As at 2.47 to 2.73 Å and 5 Pd at 2.88 to 3.03 Å", "As1": "6 Pd at 2.47 Å [AsPd₆ octahedron, angles 79 to 101°]", "As2": "7 Pd at 2.47 to 2.73 Å and 2 Ca at 3.14 and 3.15 Å"}, "shortest_distances_of_other_pairs_Å": {"Ca–Pd": 3.27}, "lowest_mixture_of_other_formulas": [{"formula": "CaPd3As2", "space_group": "C2/m", "share_of_atoms": 0.571, "formation_energy_eV_per_atom": -0.775, "structure_is_from": "Alexandria"}, {"formula": "Pd7As3", "space_group": "R-3", "share_of_atoms": 0.39, "formation_energy_eV_per_atom": -0.376, "structure_is_by_analogy": true}, {"formula": "PdAs2", "space_group": "Pa-3", "share_of_atoms": 0.039, "formation_energy_eV_per_atom": -0.345, "structure_is_from": "the Materials Project"}], "energy_above_that_mixture_meV_per_atom": 0}, "structure": {"cell": {"a": 10.055, "c": 4.08}, "sites": [["Ca", "2d", "1/3", "2/3", 0.2536], ["Pd", "6g", 0.0581, 0.4371, 0.7505], ["Pd", "6g", 0.1089, 0.2527, 0.2714], ["As", "1a", 0, 0, 0], ["As", "6g", 0.1182, 0.707, 0.7548]], "relaxed_in": "r²SCAN", "before_relaxation": {"source": "a calculated one from the Alexandria database", "space_group": "P-3", "cell": {"a": 10.152, "c": 4.097}, "sites": [["Ca", "2d", "1/3", "2/3", 0.254], ["Pd", "6g", 0.0584, 0.4375, 0.7524], ["Pd", "6g", 0.1099, 0.2542, 0.2694], ["As", "1a", 0, 0, 0], ["As", "6g", 0.1181, 0.7074, 0.7541]]}}, "notes_on_the_results": {"notes": ["Through its 6 As, Ca shares faces with 2 Ca, edges with 12 Pd, and corners with 18 Pd. Through its 4 As, Pd1 shares edges with 3 Ca and 5 Pd, and corners with 2 Ca and 14 Pd (Pd–As–Pd 103 to 142°). Through its 4 As, Pd2 shares edges with 1 Ca and 5 Pd, and corners with 4 Ca and 13 Pd (Pd–As–Pd 68 to 180°).", "Another structure of this formula, one built by analogy with a form of Ca₂Ni₁₂As₇, in space group P-6, lies 7 meV per atom above the crystal.", "No lower state came from starting with parallel spins."]}, "run_times": {"relaxation_and_ground_state": ["The learned potential PET-MAD, first guess at the structure, which DFT may not use (21 atoms): 12 s on 4 vCPUs (AMD EPYC).", "r²SCAN single point, 2 runs (21 atoms): 21 s (84 k-points, light settings) and 43 s (36 k-points, spin-polarised) on 4 vCPUs (Intel Xeon).", "r²SCAN single point, 3 runs (21 atoms): from 17 s (84 k-points, spin-polarised, light settings) to 27 s (300 k-points) on 16 vCPUs (Intel Xeon), summing to 66 s.", "r²SCAN relaxation (21 atoms, 144 k-points, 6 steps): 30 s on 16 vCPUs (Intel Xeon).", "r²SCAN single point with band energies (21 atoms, 144 k-points, bands at 116 k-points): 73 s on 16 vCPUs (Intel Xeon).", "Together these used 50 vCPU-minutes."]}}